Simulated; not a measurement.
{"formula": "Eu2Hf2O7", "space_group": "Fd-3m", "property": "magnetic ordering temperature, exchange couplings and magnons", "method": {"name": "r²SCAN+U (U = 5.4 eV on Eu) linear response, with a classical Monte Carlo", "program": "The DFT code and UppASD 6.0.2", "known_error": "Our tests had too few crystals with such spins to give its error."}, "notes": ["The spins are turned slightly, with all the electrons free to relax, and the energy is mapped on E = −Σ J e·e over pairs of unit vectors, so a positive J favours parallel spins.", "The response is on a k-mesh of 64 points, with 232 empty bands and a smearing of 0.05 eV.", "The Curie–Weiss temperature is much rougher than an ordering temperature, and can have the wrong sign where couplings compete.", "With the same couplings, quantum spins S would have mean-field and Curie–Weiss temperatures (S + 1)/S times as large as these classical ones.", "The model leaves out the spins' dipolar energy, which matters where they order at a few kelvin.", "With a U the couplings and magnons may still be too strong. Classical spins order too low, which can hide that in the temperature.", "The values leave out spin–orbit coupling.", "The remaining notes are on the crystal's structure and ground state.", "r²SCAN puts Eu's filled 4f levels too high, which narrows the gap of a compound of divalent Eu or closes it, and its volume can be 5% too small. It also binds trivalent Eu too weakly, by about 0.6 eV for each Eu atom beyond its usual error, in our test against measurement.", "Beside the open 4f shell of trivalent Ce, Eu or Yb, the gap in r²SCAN usually opens at the 4f levels, and was 4 to 8 times too narrow in our tests on five oxides.", "r²SCAN can choose the wrong magnetic order, or give one to a crystal that really has none."], "caution": "Some of these results are doubtful; see the notes after them.", "structure": {"origin_choice": 2, "cell": {"a": 10.567}, "sites": [["Eu", "16c", 0, 0, 0], ["Hf", "16d", 0.5, 0.5, 0.5], ["O", "8a", 0.125, 0.125, 0.125], ["O", "48f", 0.4151, 0.125, 0.125]], "relaxed_in": "r²SCAN", "starting_structure": "a calculated one from the Materials Project"}, "values": {"curie_temperature_K": null}, "ground_state": {"method": "r²SCAN", "program": "dft", "energy_above_hull_meV_per_atom": 0, "magnetic_order": "ferromagnetic"}, "notes_on_the_results": {"notes": ["None of the figures below is given as a value, since its Eu has the moment of the trivalent ion, whose real orbital moment cancels its spin, so that the real crystal may lack the model's spins on Eu.", "In this calculation it is an insulator. Its spins are Eu 6.00 μB, with what they induce around them.", "The chief couplings in meV, each with the first atom's number of such neighbours: Eu–Eu +0.24 (6 at 3.74 Å).", "All of one atom's couplings add up to: Eu +1.51 meV. The model fades them out between 7 and 14 Å, and each sum is of the faded ones, though the chief couplings are given whole.", "In the model this order is stable against every small turn, so no spiral, canting or other order lies lower.", "In a classical Monte Carlo (UppASD) it orders at 4.0 K, against 5.8 K in mean field. The Curie–Weiss temperature is +5.8 K for these classical spins.", "Magnons, by UppASD's linear spin-wave theory without anisotropy: their band is 0.68 meV wide, and the stiffness D of ħω = Dq² is 1.3 meV Å². That is an exchange stiffness A of 0.04 pJ/m.", "In our tests this response put near neighbours' couplings up to about 4 meV too far in favour of the order that it started from. With couplings as weak as these, that can decide whether the order is stable, and raise its temperature and its magnons' energies and speeds.", "The remaining notes are on the crystal's structure and ground state.", "Its Eu has a moment of about 6 μB, which marks it as trivalent, or nearly so. The real trivalent ion has no moment in its ground state, since its orbital moment, which is left out here, cancels its spin. r²SCAN also puts its one empty majority-spin 4f level at or just above the Fermi level, which closes any real gap or makes it far too narrow."]}, "run_times": {"this_property": ["r²SCAN+U single point (22 atoms, 4×4×4 k-mesh, spin-polarised, light settings): 14 s on 4 vCPUs (Intel Xeon).", "r²SCAN+U single point with exchange couplings (22 atoms, 4×4×4 k-mesh, spin-polarised): 4.2 min on 16 vCPUs (Intel Xeon).", "UppASD, classical Heisenberg Monte Carlo temperature scan with the model's ground state and spin waves (4 spins and 324 couplings per cell, supercells of some thousands of spins): 18 s on 16 vCPUs (Intel Xeon).", "Together these used 73 vCPU-minutes."]}}